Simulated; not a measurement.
{"material": "amorphous SiO₂/largely crystalline HfO₂ with an oxide layer of 50% Gd and 50% Nb", "family": "dipole layers between amorphous silica and largely crystalline hafnia", "design": {"dopant": "Nb", "codopant": "Gd", "share": 50}, "added_cations_1e14_per_cm2": {"Gd": 3.63, "Nb": 3.63}, "method": "Learned potentials made this structure. NEP89 quenched the two films, and PET-MAD relaxed them, and then, with every mass set to 25 u, melted the middle of the stack at 5000 K, held it at 3200 K for 4.5 ps, cooled it to 1400 K in 9 ps and then to 100 K, and relaxed it. r²SCAN in VASP at 420 eV (PAW, Γ point, dipole correction) then relaxed it for up to 12 steps, towards 0.12 eV/Å. Atoms tagged 0 stayed where the potentials put them, and those tagged 2 moved as one body. A threshold shift is the vacuum step of a blank, which is the same stack with a layer of HfO₂, less this stack's. The learned potential is poor for open 4f shells, so it melted Y in place of Gd, and only the DFT relaxation tells the two apart. There Gd is trivalent, with its 4f electrons held in the core, so their levels are left out of the gap. Our DFT code has no PAW file of Eu, Gd or Yb with 4f in the core, so VASP calculated these cells. The undoped ones are our DFT code's.", "check_against_measurements": "This method missed its check: for six elements, differences between mean shifts were 0.32 V off, where 0.25 was allowed and predicting no change gives 0.44. That supports a large change's direction, and not its size. The other quantities are unchecked. Measured with Gd alone, in other stacks: about −0.35 V from a cap of unknown dose, though +0.11 V without the gate's silicon overlayer (Caraveo-Frescas et al., Applied Physics Letters, 2012). No measured shift was compared for Nb.", "limits": "There is no silicon channel, gate metal or fixed charge, and the layer was put at the interface by hand. The potentials have no explicit long-range electrostatics. PET-MAD's energies favour large dipoles more than r²SCAN's do, so it probably exaggerates differences between layers. The slab's free faces can set its gap. The melt's height is fixed by an assumed volume for each oxide, which the added thickness mostly repeats.", "note": "This is one small glass. Its step scatters from glass to glass by 0.6 to 1.2 V, depending on the layer, so only the mean of many is a prediction. A state's shares are of its weight inside VASP's PAW spheres, and another division would give other shares.", "zero_of_the_shifts": "The blank only adds HfO₂ to HfO₂, which should shift nothing, yet its vacuum step lies 0.26 ± 0.05 V from that of the stack with no layer, for an unknown cause. So the zero of these shifts is unsure by about that much, and those from the blank were mostly more negative than the measured ones. This layer's mean shift is negative from the blank and positive from the stack with no layer, so the calculation doesn't show which way it moves a threshold.", "threshold_shift_of_all_cells_V": {"mean": -0.213, "standard_error": 0.074, "cells": 127, "mean_from_the_stack_with_no_layer": 0.05}, "r2SCAN": {"vacuum_step_hafnia_less_silica_eV": -2.021, "slab_gap_eV": 2.664, "highest_filled_state_shares": {"O": 0.98, "Si": 0.01, "Hf": 0.01, "Nb": 0.01, "Gd": 0.0}, "lowest_empty_state_shares": {"O": 0.15, "Si": 0.0, "Hf": 0.04, "Nb": 0.81, "Gd": 0.0}, "threshold_shift_V": 0.022, "largest_force_left_eV_per_angstrom": 1.195, "dopants": {"Gd": {"effective_coordination_number": 5.99, "oxygen_bond_angstrom": 2.309, "share_of_its_oxygens_on_Si": 0.05, "share_of_its_oxygens_on_Hf": 0.76}, "Nb": {"effective_coordination_number": 4.32, "oxygen_bond_angstrom": 1.909, "share_of_its_oxygens_on_Si": 0.12, "share_of_its_oxygens_on_Hf": 0.5}}, "Si_O_Si_bridges": 46, "oxygens_on_one_Si": 4, "O_O_bonds": 0}, "HSE06_on_that_structure": {"slab_gap_eV": 3.797}, "structure_from_the_learned_potentials": {"cell_angstrom": [10.5, 10.5, 29.0], "elements": "O O O O Si O O Si O O O Si O O Si O O Si O O O O O O O O O O Si O Si O Si O O Si O Si O O O O Si O Si O O Si O O Si Si Si O O Si O O O O O Si Si O Si Si O Si Si Si O O O O O O O O O O O Hf Hf O Hf Hf O O O O O O O O O O O O O Hf O Hf O Hf O O O Hf O O O O Hf O O O O O Hf O Hf O Hf Hf Hf Hf Hf Hf Hf Hf O O O Hf Hf O O Hf O O O Hf O Hf O Nb O O O O O O O O Gd Gd O O O O O O Gd Nb O Gd Nb Nb", "tags": "101111010100111100110011010010011000100010010101010101110000000101001001112111112221212111222121222222121211122211112212112111112122122222221112111111111111111111111111", "positions_angstrom": [[1.11, 1.949, 9.619], [8.316, 8.392, 5.182], [4.602, 4.732, 12.223], [10.115, 5.273, 14.622], [1.158, 1.89, 11.241], [8.734, 4.786, 11.921], [6.318, 6.711, 5.003], [3.876, 1.528, 11.713], [1.421, 1.264, 5.257], [6.471, 0.72, 10.088], [6.534, 1.057, 5.682], [5.37, 5.598, 5.695], [5.014, 9.066, 9.833], [4.309, 5.138, 9.404], [8.935, 8.724, 11.211], [10.47, 2.773, 11.858], [9.181, 1.003, 5.324], [1.27, 0.757, 8.554], [8.908, 9.822, 12.383], [7.939, 2.275, 11.589], [0.269, 9.429, 5.458], [5.67, 9.144, 5.49], [8.118, 7.41, 11.745], [3.255, 7.433, 8.854], [2.613, 5.385, 7.298], [6.597, 5.509, 10.608], [7.86, 4.992, 7.86], [8.038, 2.604, 7.04], [4.984, 5.492, 10.878], [3.978, 0.631, 5.458], [2.709, 4.539, 5.914], [9.07, 6.191, 9.749], [3.818, 8.081, 10.248], [3.137, 3.019, 6.211], [5.168, 0.045, 7.756], [8.206, 8.943, 8.082], [1.232, 9.827, 9.259], [0.126, 0.5, 5.841], [1.202, 4.577, 5.322], [2.591, 0.856, 7.627], [2.575, 2.497, 11.75], [9.595, 8.329, 7.504], [6.825, 8.054, 5.765], [4.501, 7.009, 11.211], [2.78, 1.459, 6.126], [3.893, 0.837, 10.205], [8.992, 4.563, 5.52], [8.07, 5.982, 11.027], [10.44, 6.802, 5.53], [5.315, 2.229, 11.87], [10.389, 5.257, 6.002], [1.227, 9.429, 10.826], [3.793, 6.082, 8.139], [1.07, 0.319, 11.672], [9.294, 3.62, 9.649], [6.647, 1.306, 11.62], [3.939, 5.173, 5.026], [8.042, 10.459, 7.517], [7.034, 8.044, 7.394], [0.086, 0.824, 7.453], [4.993, 6.322, 7.096], [9.786, 8.22, 5.888], [7.77, 4.099, 6.51], [8.312, 9.029, 9.706], [9.235, 4.966, 8.729], [5.137, 0.099, 9.393], [6.305, 4.276, 5.852], [5.329, 0.082, 6.132], [9.086, 3.346, 11.248], [7.97, 1.132, 6.405], [10.423, 5.112, 7.637], [2.644, 8.742, 11.132], [1.865, 7.304, 19.85], [10.133, 3.631, 20.3], [5.733, 7.068, 23.942], [9.817, 7.108, 20.218], [4.52, 0.027, 20.308], [7.613, 5.617, 19.23], [9.759, 0.011, 20.349], [4.795, 1.852, 18.177], [8.496, 1.817, 22.18], [1.776, 8.814, 23.569], [4.362, 0.065, 22.469], [4.577, 3.547, 20.37], [9.609, 3.567, 22.469], [5.775, 5.123, 19.856], [5.774, 5.311, 21.986], [9.983, 5.281, 18.233], [1.702, 9.404, 14.812], [7.04, 8.214, 18.454], [8.175, 7.063, 23.995], [2.923, 0.064, 23.993], [3.247, 5.315, 22.181], [1.774, 0.072, 20.14], [0.482, 7.066, 23.941], [1.935, 2.186, 18.606], [5.733, 3.564, 23.944], [0.525, 8.813, 21.984], [2.924, 3.564, 23.997], [1.775, 5.314, 23.569], [8.174, 0.064, 23.993], [7.028, 8.813, 23.57], [4.471, 8.604, 18.158], [1.776, 1.812, 23.569], [1.529, 9.43, 17.916], [0.524, 5.315, 21.982], [9.658, 8.835, 18.192], [0.576, 8.991, 19.801], [4.806, 7.013, 20.272], [3.246, 1.816, 22.18], [8.498, 8.814, 22.18], [8.495, 5.315, 22.179], [8.018, 10.154, 14.178], [7.09, 3.277, 19.841], [10.072, 7.131, 16.215], [3.007, 1.142, 16.141], [8.174, 3.566, 23.996], [5.774, 1.806, 21.987], [3.251, 6.801, 18.464], [0.523, 1.806, 21.985], [5.814, 8.12, 16.498], [6.895, 0.155, 19.4], [7.026, 1.813, 23.571], [5.745, 8.93, 19.816], [0.48, 8.947, 16.317], [0.691, 5.509, 19.879], [0.475, 1.659, 19.841], [8.67, 3.727, 18.717], [4.361, 3.566, 22.473], [5.752, 1.776, 19.872], [2.924, 7.064, 23.994], [5.774, 8.812, 21.986], [2.27, 4.998, 18.827], [9.612, 0.065, 22.468], [7.026, 5.314, 23.571], [3.246, 8.814, 22.179], [0.483, 3.566, 23.938], [4.361, 7.066, 22.47], [5.734, 0.066, 23.942], [0.482, 0.065, 23.941], [9.442, 1.864, 18.42], [8.731, 6.994, 18.231], [2.396, 4.382, 15.764], [9.612, 7.065, 22.467], [7.652, 1.67, 14.853], [8.534, 6.337, 14.943], [6.624, 0.253, 12.84], [9.581, 10.211, 15.736], [7.576, 6.616, 16.566], [0.027, 8.392, 11.051], [7.359, 4.863, 14.375], [4.502, 9.35, 15.461], [7.045, 9.617, 15.988], [2.203, 6.402, 14.078], [8.303, 10.492, 17.684], [3.417, 3.45, 17.517], [5.134, 6.72, 15.373], [4.722, 5.385, 18.155], [5.079, 3.439, 15.46], [8.256, 7.961, 14.24], [3.666, 0.538, 13.006], [2.101, 7.026, 16.83], [4.167, 5.22, 14.23], [1.275, 5.839, 15.471], [7.648, 3.568, 16.996], [3.142, 0.304, 18.394], [3.246, 10.444, 14.778], [6.913, 3.288, 15.337]]}, "structure_after_r2SCAN": {"cell_angstrom": [10.5, 10.5, 29.0], "elements": "O O O O Si O O Si O O O Si O O Si O O Si O O O O O O O O O O Si O Si O Si O O Si O Si O O O O Si O Si O O Si O O Si Si Si O O Si O O O O O Si Si O Si Si O Si Si Si O O O O O O O O O O O Hf Hf O Hf Hf O O O O O O O O O O O O O Hf O Hf O Hf O O O Hf O O O O Hf O O O O O Hf O Hf O Hf Hf Hf Hf Hf Hf Hf Hf O O O Hf Hf O O Hf O O O Hf O Hf O Nb O O O O O O O O Gd Gd O O O O O O Gd Nb O Gd Nb Nb", "tags": "101111010100111100110011010010011000100010010101010101110000000101001001112111112221212111222121222222121211122211112212112111112122122222221112111111111111111111111111", "positions_angstrom": [[1.094, 1.991, 9.554], [8.316, 8.392, 5.182], [4.67, 4.674, 12.155], [9.663, 5.453, 14.196], [1.274, 2.029, 11.158], [8.56, 4.608, 11.854], [6.318, 6.711, 5.003], [4.068, 1.872, 11.409], [1.421, 1.264, 5.257], [6.586, 0.66, 9.872], [6.534, 1.057, 5.682], [5.37, 5.598, 5.695], [5.003, 9.086, 9.9], [4.333, 5.137, 9.384], [8.976, 8.725, 11.275], [10.621, 2.938, 11.81], [9.181, 1.003, 5.324], [1.27, 0.757, 8.554], [8.851, 9.78, 12.454], [8.226, 2.025, 11.363], [0.269, 9.429, 5.458], [5.67, 9.144, 5.49], [8.32, 7.298, 11.969], [3.281, 7.431, 8.893], [2.613, 5.385, 7.298], [6.588, 5.756, 10.583], [7.86, 4.992, 7.86], [8.038, 2.604, 7.04], [4.989, 5.501, 10.843], [3.978, 0.631, 5.458], [2.709, 4.539, 5.914], [9.098, 6.165, 9.815], [3.804, 8.098, 10.293], [3.137, 3.019, 6.211], [5.168, 0.045, 7.756], [8.206, 8.943, 8.082], [1.226, 9.86, 9.317], [0.126, 0.5, 5.841], [1.202, 4.577, 5.322], [2.591, 0.856, 7.627], [2.698, 2.737, 11.469], [9.595, 8.329, 7.504], [6.825, 8.054, 5.765], [4.403, 6.983, 11.289], [2.78, 1.459, 6.126], [3.967, 0.964, 10.036], [8.992, 4.563, 5.52], [8.091, 5.94, 11.074], [10.44, 6.802, 5.53], [5.559, 2.485, 11.38], [10.389, 5.257, 6.002], [1.272, 9.536, 10.902], [3.793, 6.082, 8.139], [1.191, 0.475, 11.68], [9.363, 3.605, 9.577], [6.762, 1.354, 11.341], [3.939, 5.173, 5.026], [8.042, 10.459, 7.517], [7.034, 8.044, 7.394], [0.086, 0.824, 7.453], [4.993, 6.322, 7.096], [9.786, 8.22, 5.888], [7.77, 4.099, 6.51], [8.339, 8.933, 9.757], [9.235, 4.966, 8.729], [5.172, 0.087, 9.348], [6.305, 4.276, 5.852], [5.329, 0.082, 6.132], [9.182, 3.283, 11.154], [7.97, 1.132, 6.405], [10.423, 5.112, 7.637], [2.677, 8.821, 11.18], [1.924, 7.619, 19.113], [10.167, 3.98, 19.751], [5.772, 7.357, 23.4], [9.858, 7.392, 19.74], [4.492, 0.336, 19.801], [7.575, 5.916, 18.839], [9.763, 0.27, 19.725], [4.809, 2.173, 17.633], [8.534, 2.105, 21.638], [1.814, 9.102, 23.026], [4.401, 0.354, 21.927], [4.573, 3.837, 19.87], [9.648, 3.856, 21.927], [5.688, 5.437, 19.321], [5.813, 5.6, 21.444], [9.93, 5.68, 17.656], [1.744, 9.771, 14.284], [7.039, 8.597, 17.996], [8.214, 7.352, 23.452], [2.962, 0.353, 23.451], [3.285, 5.604, 21.638], [1.781, 0.358, 19.625], [0.521, 7.355, 23.398], [1.955, 2.488, 18.148], [5.772, 3.853, 23.402], [0.564, 9.102, 21.441], [2.962, 3.853, 23.454], [1.814, 5.603, 23.026], [8.213, 0.353, 23.45], [7.066, 9.102, 23.027], [4.463, 8.881, 17.72], [1.814, 2.101, 23.026], [1.514, 9.812, 17.344], [0.562, 5.604, 21.44], [9.755, 8.922, 17.616], [0.655, 9.26, 19.232], [4.896, 7.301, 19.805], [3.285, 2.104, 21.638], [8.536, 9.102, 21.637], [8.534, 5.604, 21.636], [7.8, 10.558, 14.056], [7.08, 3.54, 19.22], [9.913, 7.745, 15.034], [2.751, 1.706, 15.625], [8.213, 3.855, 23.454], [5.812, 2.095, 21.444], [3.169, 7.106, 17.555], [0.562, 2.094, 21.442], [5.862, 8.635, 16.065], [6.871, 0.449, 19.07], [7.065, 2.101, 23.028], [5.69, 9.225, 19.345], [0.474, 9.291, 15.742], [0.711, 5.836, 19.302], [0.51, 1.966, 19.324], [8.665, 4.047, 18.168], [4.399, 3.854, 21.93], [5.738, 2.088, 19.338], [2.962, 7.353, 23.452], [5.813, 9.101, 21.444], [2.181, 5.351, 18.11], [9.651, 0.354, 21.925], [7.065, 5.603, 23.028], [3.285, 9.103, 21.637], [0.522, 3.855, 23.396], [4.4, 7.355, 21.927], [5.772, 0.354, 23.4], [0.521, 0.354, 23.398], [9.481, 2.242, 17.942], [8.601, 7.264, 17.858], [2.22, 4.823, 15.203], [9.651, 7.354, 21.925], [7.415, 2.179, 14.194], [8.204, 6.944, 14.291], [6.52, 0.339, 12.556], [9.535, 10.578, 15.323], [7.561, 6.99, 16.097], [0.077, 8.49, 11.162], [6.975, 5.5, 13.873], [4.436, 10.006, 15.422], [6.98, 10.338, 15.912], [1.856, 6.686, 13.343], [8.432, 10.776, 17.522], [3.339, 3.748, 16.9], [4.613, 7.187, 15.433], [4.647, 5.664, 17.641], [4.934, 3.878, 15.068], [7.146, 8.569, 14.075], [3.924, 0.935, 12.731], [1.686, 7.41, 16.189], [3.931, 5.755, 13.884], [0.896, 6.134, 14.757], [7.622, 3.976, 16.465], [3.205, 0.59, 17.841], [3.218, 10.909, 14.413], [6.768, 3.787, 14.82]]}, "run_times": ["melt and quench of 2 cells with the learned potential PET-MAD, 64 runs (168 atoms): 2,176 to 6,065 s each on 4 vCPUs (AMD EPYC, Intel Xeon).", "r²SCAN relaxation in VASP, 128 runs (168 atoms): 936 to 8,833 s each on 16 vCPUs (AMD EPYC, Intel Xeon).", "HSE06 single point in VASP, 4 runs (168 atoms): 1,689 to 2,091 s each on 16 vCPUs (AMD EPYC)."]}